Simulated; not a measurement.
{"material": "amorphous Al₆₂Hf₃₈ oxynitride with 19% N", "nominal_atomic_percent": {"Al": 24.38, "Hf": 14.94, "N": 11.53, "O": 49.15}, "how_its_cells_were_made": "The learned potential PET-MAD-S 1.6 cooled 6 melts of about 100 atoms (starting temperature 3800 to 4400 K) at 85 to 97 K/ps, with its pressure corrected to DFT's, to 45% of their starting temperature, and then to 300 K in a few ps. VASP, in r²SCAN+rVV10 without spin, then relaxed each glass's atoms and volume at 0 K. Springs kept the hot anions from pairing. So fast a quench leaves more disorder than a real glass has, and the composition may really crystallise or unmix.", "cell": "Number 6 of 6. One cell's values scatter about the glass's.", "atoms_in_the_cell": {"Al": 25, "Hf": 15, "N": 11, "O": 51}, "structure": {"method": "A learned potential's quench, last relaxed in r²SCAN+rVV10 by our DFT code.", "cubic_cell_side_angstrom": 10.609, "positions_angstrom": {"Al": [[7.16, 6.67, 4.6], [6.14, 6.38, 8.44], [10.31, 10.11, 6.28], [5.82, 8.98, 10.03], [6.68, 1.2, 9.06], [3.35, 2.41, 4.51], [10.03, 7.05, 6.37], [4.24, 2.77, 8.35], [2.85, 10.08, 10.41], [5.89, 3.52, 5.5], [8.07, 1.49, 6.39], [3.73, 5.14, 7.39], [4.54, 5.39, 3.7], [8.69, 7.43, 10.05], [5.28, 2.82, 0.8], [4.71, 7.73, 5.84], [0.54, 2.54, 6.47], [0.74, 8.43, 4.13], [10.07, 3.12, 3.7], [3.23, 7.88, 8.44], [8.81, 0.06, 3.78], [0.35, 9.0, 8.81], [7.26, 4.62, 2.77], [9.25, 7.6, 2.25], [1.17, 7.38, 0.25]], "Hf": [[10.07, 10.48, 0.89], [3.45, 5.41, 0.2], [8.71, 4.5, 6.62], [4.02, 7.93, 2.39], [2.55, 0.18, 6.68], [1.04, 4.98, 8.71], [5.4, 0.0, 5.16], [10.17, 1.92, 9.1], [7.71, 4.13, 9.83], [6.4, 6.58, 0.86], [1.43, 5.1, 4.87], [10.19, 4.82, 1.19], [2.68, 10.52, 3.03], [6.36, 10.4, 1.96], [1.86, 2.45, 1.17]], "N": [[0.1, 6.65, 1.67], [6.98, 7.72, 9.36], [5.8, 8.47, 1.23], [7.29, 4.94, 8.05], [2.26, 6.58, 9.34], [0.58, 6.89, 4.99], [10.48, 3.9, 5.33], [6.24, 4.97, 4.34], [4.79, 5.95, 2.0], [8.31, 5.8, 0.34], [4.54, 6.79, 7.44]], "O": [[0.77, 3.72, 2.63], [6.43, 10.58, 10.25], [6.68, 0.92, 7.3], [4.81, 9.7, 3.44], [9.99, 10.46, 9.41], [6.6, 3.98, 1.2], [1.0, 0.32, 2.05], [2.1, 2.24, 5.76], [1.42, 4.43, 0.19], [0.54, 0.76, 7.21], [3.69, 3.5, 0.91], [5.57, 2.57, 9.59], [8.78, 0.03, 5.72], [7.74, 6.63, 2.87], [10.07, 8.63, 7.19], [2.72, 7.1, 1.12], [3.32, 4.21, 8.88], [6.32, 8.03, 5.24], [3.33, 4.25, 4.27], [8.13, 2.08, 9.52], [9.32, 2.46, 7.22], [4.81, 3.8, 6.9], [3.41, 0.5, 4.86], [5.31, 5.69, 9.94], [1.26, 9.18, 10.52], [9.69, 8.94, 3.45], [10.17, 5.68, 7.5], [9.81, 1.47, 3.95], [3.77, 1.21, 7.78], [10.48, 1.93, 0.48], [7.55, 3.01, 5.64], [8.88, 4.04, 2.73], [3.98, 6.94, 4.41], [4.22, 9.36, 6.34], [2.84, 1.96, 2.87], [5.12, 2.11, 4.83], [8.41, 0.24, 1.95], [1.03, 9.86, 5.17], [1.98, 9.14, 7.96], [7.03, 0.07, 3.96], [2.11, 5.17, 6.75], [10.36, 7.45, 9.51], [3.56, 9.87, 1.37], [5.5, 1.48, 1.8], [9.77, 4.08, 9.68], [2.47, 1.18, 10.34], [8.93, 8.59, 0.81], [4.09, 9.05, 9.5], [1.0, 3.04, 8.15], [8.5, 6.33, 5.68], [2.19, 8.58, 3.21]]}}, "density": {"method": "The volume that VASP's r²SCAN+rVV10 gave after the learned potential's quench.", "known_error": "It was 4% from the measured density (root mean square) in 45 oxide glasses and dense films.", "g_per_cm3": 6.01}, "thermal_conductivity": {"method": "Calculated by the harmonic theory of Allen and Feldman, in r²SCAN+rVV10 without spin, by our plane-wave PAW DFT code. That relaxed the cell's atoms again at its volume, to 0.003 eV/Å, and found its force constants by perturbation theory, at 500 eV and Γ. They were interpolated to 4×4×4 wavevectors, with the long-ranged forces of the Born charges. A mode's diffusivity sums its couplings to the others by the heat flux, and we gave that sum's delta function a Gaussian's standard deviation of 1.4 meV, which is four spacings of the lower half of the modes. The modes have Bose–Einstein statistics, and the structure is frozen at every temperature. Anharmonicity, the long free paths of sound waves, any electrons' heat and a film's interfaces are left out.", "known_error": "It usually reads low, and it failed its check on films. For about 55 bulk oxide glasses at room temperature, it gave a median 0.8 of the measured value, and 0.65 to 1.1 for eight in ten. About a quarter of those were measured as diffusivities, which we multiplied by our own heat capacities. For 19 oxide and nitride films the median was 0.8 too, but that range was 0.5 to 1.6, and it predicted the changes between one laboratory's films no better than assuming none. In–Zn and In–Ga–Zn oxides read 0.45 to 0.75, and no oxide of Hf or Zr could be checked. Other temperatures are nearly unchecked, and the cold values can be much lower still, as Si₃N₄'s was at 100 K.", "at_300_k_w_per_m_k": 0.865, "along_x_y_and_z_at_300_k_w_per_m_k": [0.91, 0.862, 0.821], "by_temperature_w_per_m_k": {"100 K": 0.345, "150 K": 0.525, "200 K": 0.67, "250 K": 0.781, "300 K": 0.865, "400 K": 0.974, "500 K": 1.04, "600 K": 1.08}}, "dielectric_response": {"method": "Perturbation theory in r²SCAN+rVV10 by our DFT code, on a shifted 2×2×2 mesh, with the ions' part from the harmonic modes at Γ. One soft mode can dominate that part in a cell.", "known_error": "These weren't themselves checked against measurements. In 356 oxide cells both constants were a median 2% above those of a method in VASP, whose static constant erred by about 25% against measured oxides. That one was 1.6 to 1.8 times too high for five of nine films with much La or Zr, and only 0.4 to 0.6 of the four highest measured constants, those of Nb₂O₅, SrTa₂O₆, LaLuO₃ and a bismuth borate.", "electronic_dielectric_constant": 3.79, "static_dielectric_constant": 12.6, "mean_born_charges_e": {"Al": 2.8, "Hf": 4.55, "N": -2.54, "O": -2.17}}, "run_times": ["r²SCAN+rVV10 relaxation, perturbation theory with a field and Allen–Feldman sums in our DFT code (102 atoms): 549 s on 16 vCPUs (AMD EPYC)."]}